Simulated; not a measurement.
{"series": "Selective deposition: MoCl₅ [molybdenum pentachloride], after each inhibitor, on two surfaces. The first is bare Ru(0001), and the second is amorphous SiO₂ with 4.1 OH per nm²", "what_changes": "the inhibitor", "about": "These values are gathered from the members' own records, and the series may have further members that aren't given here. A pair of members is compared in the methods that have both. The methods disagree on it if two put it in opposite orders, each by more than any stated margin, and it's otherwise too close to tell if one is within that margin. Signs are counted likewise. A percentage is null where the mean size is within the margin. Agreement between methods doesn't show that they're right.", "quantities": [{"quantity": "the inhibitor's binding energy on the first clean surface less that on the second, in eV, which is negative where the first binds it more strongly", "methods_and_checks": ["Plane-wave PAW DFT, on periodic slabs. Learned potentials quenched any glass and proposed the poses and paths, and r²SCAN+rVV10 refined the lowest, so it gives the structures, bond lengths and charges. The other functionals' energies are single points on those structures, with hybrids only where the slab has a gap. A lower pose or path may exist, and only a few sorts of first reaction were searched. This method's transition states missed our check against measurements: r²SCAN+rVV10 put 18 of 19, mostly of small molecules on silicon and metals, lower against the gas than experiments do, and was off by 0.38 eV on average (76% of their mean size, or 3.7 decades in a rate at 250 °C), and rev-vdW-DF2 by 0.30 eV (59%). A second check judged r²SCAN+rVV10's mean errors by pass marks that we fixed beforehand. Its measurements are mostly of small molecules, and its desorptions mostly of weakly bound ones, near 200 K. The 55 free-energy barriers to desorption from metals were 22% off, mostly too high, which passes, but is no better than guessing one value for all (rev-vdW-DF2 was 30% off, mostly too low, and misses). Without Au and Ag r²SCAN+rVV10's error is 32%, which would miss. The 31 on bare oxides and graphite were 18% off, which passes (rev-vdW-DF2 was 29% off, and misses). The 20 prefactors of desorption were 1.5 decades off, mostly too high, which only just passes, but is no better than guessing one value for all. The 16 free-energy barriers to a first reaction on metals were 26% off, mostly too low, which misses (rev-vdW-DF2 was 26% off, mostly too low, and misses). The 14 free-energy barriers to a layer's decomposition on metals were 51% off, mostly too high, which misses, and is no better than guessing one value for all (rev-vdW-DF2 was 50% off, and misses). The worst was four times too high, in a perfect layer that left its fragments no free site, and 3 more layers gave no value. The 10 chances that a precursor reacts at a collision were 4.2 decades off, too high in 8, which misses, and is no better than guessing one value for all (rev-vdW-DF2 was 4.0 decades off, too high in 8, and misses). About half of those references are our estimates from the dose that saturates a face, whereas the calculation is for its best site. The 12 chances that H₂ or CH₄ reacts at a collision with a metal were 1.6 decades off, too high in 12, which passes (rev-vdW-DF2 was 1.0 decades off, too high in 10, and passes). The 43 full layers' densities were 27% off, which misses. On metals the outcome was right for 42 of 43 molecules that react on heating, and 18 of 27 that leave whole, which misses. Another 5 of its slowest cases hadn't ended. No rate was checked for a precursor of Mo, Ru or Hf, on a native oxide, or for any precursor on a layer. These are calculated steps on ideal slabs, and no forecast of whether or where a film grows, even where the methods agree. A rule that we built on such steps called 22 of 50 published cases of selective deposition rightly (44%), where always saying “no selectivity” gets 25."], "members": [{"member": "AcOH [acetic acid]", "r²SCAN+rVV10": -0.01, "rev-vdW-DF2": 0.13, "optB88-vdW": 0.24}, {"member": "BuPO₃H₂ [butylphosphonic acid]", "r²SCAN+rVV10": -0.16, "rev-vdW-DF2": 0.06, "optB88-vdW": 0.16}, {"member": "BuSH [butanethiol]", "r²SCAN+rVV10": -1.14, "rev-vdW-DF2": -0.87, "optB88-vdW": -0.57}, {"member": "EtOH [ethanol]", "r²SCAN+rVV10": -0.01, "rev-vdW-DF2": 0.16, "optB88-vdW": 0.26}, {"member": "Hacac [acetylacetone (enol)]", "r²SCAN+rVV10": -1.01, "rev-vdW-DF2": -0.6, "optB88-vdW": -0.2}, {"member": "Si(nPr)(OMe)₃ [trimethoxy(propyl)silane]", "r²SCAN+rVV10": -0.44, "rev-vdW-DF2": -0.07, "optB88-vdW": 0.13}, {"member": "SiMe₂(NMe₂)₂ [bis(dimethylamino)dimethylsilane]", "r²SCAN+rVV10": -0.78, "rev-vdW-DF2": -0.4, "optB88-vdW": -0.21}, {"member": "SiMe₃(NMe₂) [(dimethylamino)trimethylsilane]", "r²SCAN+rVV10": -0.37, "rev-vdW-DF2": -0.04, "optB88-vdW": 0.14}, {"member": "aniline", "r²SCAN+rVV10": -2.34, "rev-vdW-DF2": -2.0, "optB88-vdW": -1.44}, {"member": "butanal", "r²SCAN+rVV10": -0.48, "rev-vdW-DF2": -0.21, "optB88-vdW": 0.08}, {"member": "hexyne [3-hexyne]", "r²SCAN+rVV10": -2.7, "rev-vdW-DF2": -2.38, "optB88-vdW": -2.03}, {"member": "pyridine", "r²SCAN+rVV10": -1.62, "rev-vdW-DF2": -1.24, "optB88-vdW": -0.82}], "agreement": {"margin": 0.05, "all methods": {"on_each_member's_sign": {"agree": 6, "disagree": 4, "too_close_to_tell": 2}, "on_each_pair's_order": {"agree": 60, "disagree": 0, "too_close_to_tell": 6}}, "rev-vdW-DF2 against r²SCAN+rVV10": {"on_each_member's_sign": {"agree": 8, "disagree": 1, "too_close_to_tell": 3}, "on_each_pair's_order": {"agree": 63, "disagree": 0, "too_close_to_tell": 3}, "mean_difference": 0.3, "mean_absolute_difference_as_percent_of_the_mean_size": 32.5, "mean_absolute_difference_in_changes_between_members_as_percent_of_their_mean_size": 10.1}, "optB88-vdW against r²SCAN+rVV10": {"on_each_member's_sign": {"agree": 6, "disagree": 4, "too_close_to_tell": 2}, "on_each_pair's_order": {"agree": 60, "disagree": 0, "too_close_to_tell": 6}, "mean_difference": 0.567, "mean_absolute_difference_as_percent_of_the_mean_size": 61.5, "mean_absolute_difference_in_changes_between_members_as_percent_of_their_mean_size": 24.3}}}]}